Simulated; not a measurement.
{"formula": "Ag2Zn2Ga5", "space_group": "P-1", "property": "electric field gradients and quadrupole couplings", "method": {"name": "r²SCAN", "program": "dft", "known_error": "In our tests on 74 crystals, 83 quadrupole couplings of various elements lay typically 10% from the measured ones, and within 25% four times in five, though small ones can be far off."}, "notes": ["The gradients are for atoms at rest. Vzz is the tensor's principal value of largest size. A coupling is the size of eQVzz/h, for the isotope's tabulated quadrupole moment Q (Stone, IAEA, INDC(NDS)-0833, 2021). A site's number counts its element's sites in the structure's order."], "caution": "Some of these results are doubtful; see the notes after them.", "structure": {"cell": {"a": 4.531, "b": 6.077, "c": 5.971, "alpha": 87.48, "beta": 71.83, "gamma": 92.04}, "sites": [["Ag", "2i", 0.3325, 0.6639, 0.6682], ["Zn", "2i", 0.4236, 0.9486, 0.27], ["Ga", "1a", 0, 0, 0], ["Ga", "2i", 0.0815, 0.2776, 0.595], ["Ga", "2i", 0.2543, 0.3731, 0.0809]], "relaxed_in": "r²SCAN", "starting_structure": "a calculated one from the Alexandria database"}, "values": {"sites": {"Ag": {"Vzz_1e21_V_per_m2": -5.78, "asymmetry": 0.26}, "Zn": {"Vzz_1e21_V_per_m2": -4.97, "asymmetry": 0.11, "isotope": "67Zn", "quadrupole_coupling_size_MHz": 14.7, "highest_NQR_line_MHz": 4.39}, "Ga1": {"Vzz_1e21_V_per_m2": -6.21, "asymmetry": 0.46, "Vzz_axis": "at 27° to its shortest bond (to Zn)", "isotope": "69Ga", "quadrupole_coupling_size_MHz": 25.7, "highest_NQR_line_MHz": 13.3}, "Ga2": {"Vzz_1e21_V_per_m2": -9.2, "asymmetry": 0.03, "Vzz_axis": "towards a neighbouring Zn", "isotope": "69Ga", "quadrupole_coupling_size_MHz": 38.0, "highest_NQR_line_MHz": 19.0}, "Ga3": {"Vzz_1e21_V_per_m2": -7.35, "asymmetry": 0.09, "Vzz_axis": "towards a neighbouring Ga", "isotope": "69Ga", "quadrupole_coupling_size_MHz": 30.4, "highest_NQR_line_MHz": 15.2}}}, "ground_state": {"method": "r²SCAN", "program": "dft", "energy_above_hull_meV_per_atom": 89, "magnetic_order": "none"}, "notes_on_the_results": {"notes": ["By Löwdin's projections, Ga1's p orbital along the axis of Vzz holds 0.97 electrons, and the two across it 0.80 each on average; Ga2's p orbital along the axis of Vzz holds 1.00 electrons, and the two across it 0.70 each on average; Ga3's p orbital along the axis of Vzz holds 0.82 electrons, and the two across it 0.70 each on average. These counts move charge from anions to cations, so they compare only between sites with like neighbours, and to about 0.03 electron. In our tests such counts followed large changes of a gradient, but not always those of about 10%.", "At Ag and Zn, a coarser mesh of k-points may change the gradient by up to a quarter, or by 0.04 × 10²¹ V/m² where it is small.", "The remaining notes are on the crystal's structure and ground state.", "The crystal's relaxation moved far from the starting structure."]}, "run_times": {"this_property": ["r²SCAN single point with electric field gradients, 2 runs (9 atoms): 39 s (1,260 k-points) and 47 s (2,600 k-points) on 16 vCPUs (AMD EPYC).", "r²SCAN single point (9 atoms, 576 k-points): 31 s on 16 vCPUs (AMD EPYC).", "Together these used 31 vCPU-minutes."]}}